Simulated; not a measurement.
{"formula": "Sc2RuCu", "space_group": "Fm-3m", "property": "orbital make-up of the electronic states", "method": {"name": "r²SCAN, with Löwdin's projections of the states", "program": "our DFT code", "known_error": "In our tests on 61 crystals, our DFT code and VASP agreed within 0.05 eV on a centre and 1 point on a share nine times in ten, but another choice of orbitals often changes a share by 10 to 60% of itself, and typically moves a centre by 0.1 eV, or by 0.3 for an early metal's d and 0.7 for a metal's p."}, "notes": ["Our DFT code projects the states on free atoms' orbitals, made orthogonal by Löwdin's method, and our own script averages over energy, so counts and shares are approximate.", "A shell's centre is the mean energy of the middle 80% of its filled states, over all its element's atoms, and its marks are the means around their 10% and 90% points. Its count includes its share of the bonds, so a formally empty shell has one too.", "Energies are from the Fermi level, and states are counted down to −12 eV, or −17 for Sc 3d. A shell may have gaps between its marks, so its centre is a mean and needn't be a level. Weight in a distant band can pull a mark far out, and the centre too.", "Densities of states are of both spins, and are converged to about 5%, except beside narrow peaks and in dips. Those at the Fermi level are averaged over about 0.1 eV, so beside a steep edge they take in its tail.", "The rest of the states lies in shells that aren't named, such as most elements' outer s, or in no orbital, as between the atoms. Most metals' empty p shells aren't projected on, so their neighbours' counts and shares take in part of that weight.", "The d shell of Sc is wide enough to take in part of the neighbours' states, so its weight in the filled states and at the Fermi level can be too high."], "values": {"filled_shells": {"Sc 3d": {"electrons_per_atom": 1.9, "centre_eV": -2.13, "lower_mark_eV": -4.0, "upper_mark_eV": -0.4}, "Ru 4d": {"electrons_per_atom": 7.6, "centre_eV": -2.08, "lower_mark_eV": -3.5, "upper_mark_eV": -1.3}, "Cu 3d": {"electrons_per_atom": 9.7, "centre_eV": -3.49, "lower_mark_eV": -3.9, "upper_mark_eV": -2.5}}, "states_at_the_fermi_level_per_eV_per_atom": 0.56, "mean_states_per_eV_per_atom_in_ranges_from_the_fermi_level": {"−1.5 to 0 eV": 0.51, "−0.3 to 0 eV": 0.52, "0 to 0.3 eV": 0.62, "0 to 1.5 eV": 0.61}, "shares_at_the_fermi_level_percent": {"Sc 3d": 49, "Ru 4d": 15, "Cu 3d": 5, "the rest": 31}, "states_at_the_fermi_level_per_eV_per_atom_of_its_element": {"Sc 3d": 0.55, "Ru 4d": 0.33, "Cu 3d": 0.12}}, "structure": {"cell": {"a": 6.419}, "sites": [["Sc", "8c", 0.25, 0.25, 0.25], ["Ru", "4a", 0, 0, 0], ["Cu", "4b", 0.5, 0.5, 0.5]], "relaxed_in": "r²SCAN", "starting_structure": "a calculated one from the Open Quantum Materials Database"}, "ground_state": {"method": "r²SCAN", "program": "our DFT code", "energy_above_hull_meV_per_atom": 15, "magnetic_order": "none"}, "notes_on_the_results": {"notes": ["Within 1.5 eV of the Fermi level the density of states, per eV and atom and averaged over about 0.1 eV, is highest (0.73) at +1.10 eV. Within 1.5 eV of the Fermi level it is lowest (0.27) at −0.50 eV.", "The remaining notes are on the crystal's structure and ground state.", "The crystal lies 15 meV per atom above another structure of this formula, one from OQMD in space group P4/mmm."]}, "run_times": {"this_property": ["Our DFT code, r²SCAN single point with density of states (4 atoms, 10×10×10 k-mesh, 18×18×18 k-mesh for the density of states): 15 s on 4 vCPUs (AMD EPYC)."]}}